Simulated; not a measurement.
{"material": "Ba₀.₅Ca₀.₅HfO₃/Ca₀.₅Pb₀.₅HfO₃ on Ba₀.₅Ca₀.₅HfO₃(001)", "family": "junctions of perovskite oxides", "design": {"substrate": "Ba0.5Ca0.5HfO3", "face": "001", "first": "Ba0.5Ca0.5HfO3", "second": "Ca0.5Pb0.5HfO3"}, "junction": "Ba₀.₅Ca₀.₅HfO₃/Ca₀.₅Pb₀.₅HfO₃ on Ba₀.₅Ca₀.₅HfO₃(001)", "structure": "perovskite", "substrate": "Ba₀.₅Ca₀.₅HfO₃", "face": "(001)", "method": {"program": "dft", "version": "0.2.0 for most permittivities and relaxations of superlattices", "settings": "PAW at 520 eV. Each layer is relaxed in r²SCAN as a strained bulk crystal. Its band edges are those of a dielectric-dependent hybrid, which is PBE0 with its share of exact exchange set once to the inverse of the layer's electronic permittivity in r²SCAN. r²SCAN adds the shifts from a finer k-mesh and from spin–orbit coupling. The potentials at the atoms of an r²SCAN superlattice line up the two layers, whose middles are held while the interfaces relax, and the barriers are the mean of its two interfaces'."}, "check_against_measurements": {"summary": "The barrier for holes was compared with five measured junctions (Schafranek et al., 2011; Treske et al., 2015; Baniecki et al., 2017; Kim et al., 2019; Hoffmann et al., 2026), which are too few for a verdict. Two of the five are photoemission values that their authors think 0.3 and 0.4 eV too small, and two more junctions were left out since laboratories disagree. Its mean error was 0.58 eV in a value, more than the measured values' mean size of 0.34 eV, and 0.43 eV in a change between two junctions, which beats predicting no change (0.73 eV) only through one of the five. Two barriers calculated as 1.1 eV were measured as 0.16 and 0.30 eV, and one calculated as −0.54 eV as 0.15 eV. HSE06, which hadn't been chosen beforehand, did better on the same five, with 0.37 eV in a value and 0.16 eV in a change. The barrier for electrons did worse than predicting no change, with a mean error of 1.2 eV on six junctions, whose values were derived from valence offsets and gaps, or from tunnelling fits that their authors call underestimates (Kim et al., 2017 and 2019; Cho et al., 2021). Alloys and the gaps are unchecked.", "properties": {"barrier for holes": {"bar": "missed, with too few cases, an error in a change of 0.43 eV, against a bar of 0.35 and 0.73 for predicting no change, and an error in a value of 0.58 eV, against a bar of 0.17", "least_change_taken_as_resolved": "0.75 eV"}}, "failed": {"barrier for electrons": "an error in a change of 0.83 eV, against a bar of 0.13 and 0.27 for predicting no change"}}, "warnings": "An alloy is one small ordered cell, the interfaces are undoped, and the atoms don't vibrate. Whether a layer could be grown, or would relax its strain, separate or take another structure, is untested. Each bulk layer keeps a centre of inversion, so a ferroelectric is calculated unpolarised. The superlattice's free planes can polarise. In five junctions with a titanate, barring their moves in the plane changed the r²SCAN line-up by up to 0.05 eV. Relaxed in the DFT code's r²SCAN, eleven alloys' lattice constants lay from 0.1% below to 0.8% above the interpolated ones, so an alloy's strains can be out by that much. Two B cations in equal amounts are in rock-salt order, whose gap may be far from a random alloy's. The layers share an AO plane at one interface and a BO₂ plane at the other, and the barriers are the mean of the two. Those planes leave no charge even where the cations' valences differ, so any electron gas is left out.", "definitions": "The barrier for electrons is the second layer's conduction edge less the first's, and that for holes is the first's valence edge less the second's. Of the four methods, the last is the result, and the only one that the check against measurements speaks of. The substrate only sets the lattice in the plane. Strain is positive under tension, against a lattice that in an alloy is interpolated linearly between calculated ones.", "barriers_from_the_first_layer_into_the_second_eV": {"r²SCAN": {"electrons": 0.314, "holes": -1.004}, "HSE06": {"electrons": 0.191, "holes": -1.311}, "dielectric-dependent hybrid": {"electrons": 0.087, "holes": -1.45}, "that hybrid with spin–orbit coupling": {"electrons": -0.234, "holes": -1.416}}, "calculated_alignment": "straddling (type I)", "layers": [{"material": "Ba₀.₅Ca₀.₅HfO₃", "is_an_ordered_model_of_an_alloy": true, "strains_along_the_cell_vectors_in_the_plane_percent": [0.0, 0.0], "principal_strains_in_the_plane_percent": [-0.0, -0.0], "strain_along_the_growth_percent": 0.75, "mean_bonds_A": {"Hf–O": 2.088}, "mean_B_O_B_angles_degrees": {"in the plane": 158.1, "across the plane": 157.0}, "electronic_permittivity_r2scan": 4.23, "share_of_exact_exchange": 0.237, "orbitals_of_the_edges_r2scan": {"valence": {"O 2p": 0.974, "Hf 4f": 0.007, "Ba 5p": 0.014}, "conduction": {"O 2p": 0.031, "Hf 5d": 0.968}}, "gap_eV": {"r²SCAN": 4.459, "HSE06": 5.499, "dielectric-dependent hybrid": 6.123, "that hybrid with spin–orbit coupling": 6.051}, "structure_before_relaxing_A": {"symbols": ["O", "O", "O", "O", "O", "O", "O", "O", "O", "O", "O", "O", "Hf", "Hf", "Hf", "Hf", "Ba", "Ca", "Ba", "Ca"], "cell": [[5.774, 0.0, 0.0], [0.0, 5.774, 0.0], [0.0, 0.0, 8.166]], "positions": [[1.29915, 1.58785, -0.204142], [4.18615, 1.29915, 0.204142], [1.58785, 4.47485, -0.204142], [4.47485, 4.18615, 0.204142], [0.288712, 0.0, 2.0415], [2.598288, 2.887, 2.0415], [1.29915, 1.58785, 4.287142], [4.18615, 1.29915, 3.878858], [1.58785, 4.47485, 4.287142], [4.47485, 4.18615, 3.878858], [-0.288712, 0.0, 6.1245], [3.175712, 2.887, 6.1245], [0.0, 0.0, 0.0], [2.887, 2.887, 0.0], [0.0, 0.0, 4.083], [2.887, 2.887, 4.083], [2.887, 0.0, 2.0415], [0.0, 2.887, 2.0415], [2.887, 0.0, 6.1245], [0.0, 2.887, 6.1245]]}, "structure_after_relaxing_A": {"symbols": ["O", "O", "O", "O", "O", "O", "O", "O", "O", "O", "O", "O", "Hf", "Hf", "Hf", "Hf", "Ba", "Ca", "Ba", "Ca"], "cell": [[5.774, 0.0, 0.0], [0.0, 5.774, 0.0], [0.0, 0.0, 8.227497]], "positions": [[1.201723, 1.685291, 7.836983], [4.137501, 1.250491, 0.001253], [1.636499, 4.523509, 8.226244], [4.572277, 4.088709, 0.390513], [0.187644, 0.374067, 2.056874], [2.511681, 2.701006, 2.056874], [1.201723, 1.685291, 4.504261], [4.137501, 1.250491, 4.112495], [1.636499, 4.523509, 4.115001], [4.572277, 4.088709, 3.723235], [5.586356, -0.374067, 6.170622], [3.262319, 3.072994, 6.170622], [0.0, 0.0, -0.0], [2.887, 2.887, -0.0], [0.0, 0.0, 4.113748], [2.887, 2.887, 4.113748], [2.944923, -0.058482, 2.056874], [0.084972, 2.801061, 2.056874], [2.829077, 0.058482, 6.170622], [-0.084972, 2.972939, 6.170622]]}}, {"material": "Ca₀.₅Pb₀.₅HfO₃", "is_an_ordered_model_of_an_alloy": true, "strains_along_the_cell_vectors_in_the_plane_percent": [0.82, 0.82], "principal_strains_in_the_plane_percent": [0.82, 0.82], "strain_along_the_growth_percent": -0.5, "mean_bonds_A": {"Hf–O": 2.092}, "mean_B_O_B_angles_degrees": {"in the plane": 153.7, "across the plane": 150.9}, "electronic_permittivity_r2scan": 4.84, "share_of_exact_exchange": 0.206, "orbitals_of_the_edges_r2scan": {"valence": {"O 2p": 0.752, "Pb 6s": 0.237, "Pb 6p": 0.005}, "conduction": {"O 2s": 0.111, "O 2p": 0.12, "Hf 5s": 0.006, "Hf 6s": 0.019, "Hf 5d": 0.137, "Ca 4s": 0.096, "Pb 6p": 0.505}}, "gap_eV": {"r²SCAN": 3.768, "HSE06": 4.38, "dielectric-dependent hybrid": 4.76, "that hybrid with spin–orbit coupling": 4.402}, "structure_before_relaxing_A": {"symbols": ["O", "O", "O", "O", "O", "O", "O", "O", "O", "O", "O", "O", "Hf", "Hf", "Hf", "Hf", "Ca", "Pb", "Ca", "Pb"], "cell": [[5.774, 0.0, 0.0], [0.0, 5.774, 0.0], [0.0, 0.0, 8.060375]], "positions": [[1.29915, 1.58785, -0.20149], [4.18615, 1.29915, 0.20149], [1.58785, 4.47485, -0.20149], [4.47485, 4.18615, 0.20149], [0.288728, 0.0, 2.015094], [2.598272, 2.887, 2.015094], [1.29915, 1.58785, 4.231677], [4.18615, 1.29915, 3.828698], [1.58785, 4.47485, 4.231677], [4.47485, 4.18615, 3.828698], [-0.288728, 0.0, 6.045281], [3.175728, 2.887, 6.045281], [0.0, 0.0, 0.0], [2.887, 2.887, 0.0], [0.0, 0.0, 4.030188], [2.887, 2.887, 4.030188], [2.887, 0.0, 2.015094], [0.0, 2.887, 2.015094], [2.887, 0.0, 6.045281], [0.0, 2.887, 6.045281]]}, "structure_after_relaxing_A": {"symbols": ["O", "O", "O", "O", "O", "O", "O", "O", "O", "O", "O", "O", "Hf", "Hf", "Hf", "Hf", "Ca", "Pb", "Ca", "Pb"], "cell": [[5.774, 0.0, 0.0], [0.0, 5.774, 0.0], [0.0, 0.0, 8.059146]], "positions": [[1.265973, 1.620197, 7.715077], [4.087377, 1.204207, 0.405148], [1.686623, 4.569793, 7.653998], [4.508027, 4.153803, 0.344069], [0.55456, 0.006722, 2.014786], [2.452704, 3.118852, 2.014786], [1.265973, 1.620197, 4.373642], [4.087377, 1.204207, 3.624425], [1.686623, 4.569793, 4.434721], [4.508027, 4.153803, 3.685504], [5.21944, -0.006722, 6.044359], [3.321296, 2.655148, 6.044359], [-0.0, -0.0, -0.0], [2.887, 2.887, -0.0], [-0.0, -0.0, 4.029573], [2.887, 2.887, 4.029573], [2.934667, -0.21685, 2.014786], [-0.075758, 2.773897, 2.014786], [2.839333, 0.21685, 6.044359], [0.075758, 3.000103, 6.044359]]}}], "superlattice": {"thicknesses_A": {"Ba₀.₅Ca₀.₅HfO₃": 22.6, "Ca₀.₅Pb₀.₅HfO₃": 26.2}, "atoms_held": [1, 3, 6, 8, 11, 14, 17, 20, 23, 26, 29, 31, 34, 36, 39, 42, 45, 48, 51, 53, 56, 59, 63, 66, 70, 73, 76, 79, 82, 85, 89, 92, 95, 98, 102, 105, 108, 111, 115, 118], "structure_before_relaxing_A": {"symbols": ["O", "O", "O", "O", "O", "O", "O", "O", "O", "O", "O", "O", "O", "O", "O", "O", "O", "O", "O", "O", "O", "O", "O", "O", "O", "O", "O", "O", "O", "O", "O", "O", "O", "Hf", "Hf", "Hf", "Hf", "Hf", "Hf", "Hf", "Hf", "Hf", "Hf", "Hf", "Ba", "Ba", "Ba", "Ca", "Ca", "Ca", "Ba", "Ba", "Ca", "Ca", "Ca", "O", "O", "O", "O", "O", "O", "O", "O", "O", "O", "O", "O", "O", "O", "O", "O", "O", "O", "O", "O", "O", "O", "O", "O", "O", "O", "O", "O", "O", "O", "O", "O", "O", "O", "O", "O", "O", "O", "O", "Hf", "Hf", "Hf", "Hf", "Hf", "Hf", "Hf", "Hf", "Hf", "Hf", "Hf", "Hf", "Hf", "Ca", "Ca", "Ca", "Pb", "Pb", "Pb", "Ca", "Ca", "Ca", "Ca", "Pb", "Pb", "Pb"], "cell": [[5.774, 0.0, 0.0], [0.0, 5.774, 0.0], [0.0, 0.0, 48.817841]], "positions": [[1.201723, 1.685291, 48.427328], [1.201723, 1.685291, 7.836983], [1.201723, 1.685291, 16.06448], [4.137501, 1.250491, 8.22875], [4.137501, 1.250491, 16.456247], [1.636499, 4.523509, 48.816589], [1.636499, 4.523509, 8.226244], [1.636499, 4.523509, 16.453741], [4.572277, 4.088709, 8.61801], [4.572277, 4.088709, 16.845507], [0.187644, 0.374067, 2.056874], [0.187644, 0.374067, 10.284371], [0.187644, 0.374067, 18.511868], [2.511681, 2.701006, 2.056874], [2.511681, 2.701006, 10.284371], [2.511681, 2.701006, 18.511868], [1.201723, 1.685291, 4.504261], [1.201723, 1.685291, 12.731758], [1.201723, 1.685291, 20.959255], [4.137501, 1.250491, 4.112495], [4.137501, 1.250491, 12.339992], [4.137501, 1.250491, 20.567489], [1.636499, 4.523509, 4.115001], [1.636499, 4.523509, 12.342498], [1.636499, 4.523509, 20.569995], [4.572277, 4.088709, 3.723235], [4.572277, 4.088709, 11.950732], [4.572277, 4.088709, 20.178229], [5.586356, 5.399933, 6.170622], [5.586356, 5.399933, 14.398119], [3.262319, 3.072994, 6.170622], [3.262319, 3.072994, 14.398119], [3.262319, 3.072994, 22.625616], [0.0, 0.0, 0.0], [0.0, 0.0, 8.227497], [0.0, 0.0, 16.454994], [2.887, 2.887, 8.227497], [2.887, 2.887, 16.454994], [0.0, 0.0, 4.113748], [0.0, 0.0, 12.341245], [0.0, 0.0, 20.568742], [2.887, 2.887, 4.113748], [2.887, 2.887, 12.341245], [2.887, 2.887, 20.568742], [2.944923, 5.715518, 2.056874], [2.944923, 5.715518, 10.284371], [2.944923, 5.715518, 18.511868], [0.084972, 2.801061, 2.056874], [0.084972, 2.801061, 10.284371], [0.084972, 2.801061, 18.511868], [2.829077, 0.058482, 6.170622], [2.829077, 0.058482, 14.398119], [5.689028, 2.972939, 6.170622], [5.689028, 2.972939, 14.398119], [5.689028, 2.972939, 22.625616], [1.265973, 1.620197, 24.296334], [1.265973, 1.620197, 32.35548], [1.265973, 1.620197, 40.414626], [4.087377, 1.204207, 25.045551], [4.087377, 1.204207, 33.104697], [4.087377, 1.204207, 41.163843], [4.087377, 1.204207, 0.405148], [1.686623, 4.569793, 24.235255], [1.686623, 4.569793, 32.294401], [1.686623, 4.569793, 40.353547], [4.508027, 4.153803, 24.984472], [4.508027, 4.153803, 33.043618], [4.508027, 4.153803, 41.102764], [4.508027, 4.153803, 0.344069], [0.55456, 0.006722, 26.655189], [0.55456, 0.006722, 34.714335], [0.55456, 0.006722, 42.773481], [2.452704, 3.118852, 26.655189], [2.452704, 3.118852, 34.714335], [2.452704, 3.118852, 42.773481], [1.265973, 1.620197, 29.014045], [1.265973, 1.620197, 37.073191], [1.265973, 1.620197, 45.132337], [4.087377, 1.204207, 28.264828], [4.087377, 1.204207, 36.323974], [4.087377, 1.204207, 44.38312], [1.686623, 4.569793, 29.075124], [1.686623, 4.569793, 37.13427], [1.686623, 4.569793, 45.193416], [4.508027, 4.153803, 28.325907], [4.508027, 4.153803, 36.385053], [4.508027, 4.153803, 44.444199], [5.21944, 5.767278, 22.625616], [5.21944, 5.767278, 30.684762], [5.21944, 5.767278, 38.743908], [5.21944, 5.767278, 46.803054], [3.321296, 2.655148, 30.684762], [3.321296, 2.655148, 38.743908], [3.321296, 2.655148, 46.803054], [0.0, 0.0, 24.640403], [0.0, 0.0, 32.699549], [0.0, 0.0, 40.758695], [2.887, 2.887, 24.640403], [2.887, 2.887, 32.699549], [2.887, 2.887, 40.758695], [2.887, 2.887, 0.0], [0.0, 0.0, 28.669976], [0.0, 0.0, 36.729122], [0.0, 0.0, 44.788268], [2.887, 2.887, 28.669976], [2.887, 2.887, 36.729122], [2.887, 2.887, 44.788268], [2.934667, 5.55715, 26.655189], [2.934667, 5.55715, 34.714335], [2.934667, 5.55715, 42.773481], [5.698242, 2.773897, 26.655189], [5.698242, 2.773897, 34.714335], [5.698242, 2.773897, 42.773481], [2.839333, 0.21685, 22.625616], [2.839333, 0.21685, 30.684762], [2.839333, 0.21685, 38.743908], [2.839333, 0.21685, 46.803054], [0.075758, 3.000103, 30.684762], [0.075758, 3.000103, 38.743908], [0.075758, 3.000103, 46.803054]]}, "structure_after_relaxing_A": {"symbols": ["O", "O", "O", "O", "O", "O", "O", "O", "O", "O", "O", "O", "O", "O", "O", "O", "O", "O", "O", "O", "O", "O", "O", "O", "O", "O", "O", "O", "O", "O", "O", "O", "O", "Hf", "Hf", "Hf", "Hf", "Hf", "Hf", "Hf", "Hf", "Hf", "Hf", "Hf", "Ba", "Ba", "Ba", "Ca", "Ca", "Ca", "Ba", "Ba", "Ca", "Ca", "Ca", "O", "O", "O", "O", "O", "O", "O", "O", "O", "O", "O", "O", "O", "O", "O", "O", "O", "O", "O", "O", "O", "O", "O", "O", "O", "O", "O", "O", "O", "O", "O", "O", "O", "O", "O", "O", "O", "O", "O", "Hf", "Hf", "Hf", "Hf", "Hf", "Hf", "Hf", "Hf", "Hf", "Hf", "Hf", "Hf", "Hf", "Ca", "Ca", "Ca", "Pb", "Pb", "Pb", "Ca", "Ca", "Ca", "Ca", "Pb", "Pb", "Pb"], "cell": [[5.774, 0.0, 0.0], [0.0, 5.774, 0.0], [0.0, 0.0, 48.817841]], "positions": [[1.394038, 1.54032, 48.47542], [1.201723, 1.685291, 7.836983], [1.187038, 1.686658, 16.093962], [4.137501, 1.250491, 8.22875], [4.136617, 1.251158, 16.534784], [1.740598, 4.565807, 48.484164], [1.636499, 4.523509, 8.226244], [1.639445, 4.525182, 16.416511], [4.572277, 4.088709, 8.61801], [4.565406, 4.078408, 16.83998], [0.285629, 0.252631, 2.066721], [0.187644, 0.374067, 10.284371], [0.242052, 0.295298, 18.535763], [2.407416, 2.817227, 2.047158], [2.511681, 2.701006, 10.284371], [2.461362, 2.794394, 18.548397], [1.183861, 1.68173, 4.490735], [1.201723, 1.685291, 12.731758], [1.268142, 1.643434, 20.99999], [4.152213, 1.271654, 3.997097], [4.137501, 1.250491, 12.339992], [4.116883, 1.189085, 20.465604], [1.641302, 4.531002, 4.203515], [1.636499, 4.523509, 12.342498], [1.719861, 4.558566, 20.949396], [4.551926, 4.082094, 3.741663], [4.572277, 4.088709, 11.950732], [4.673887, 4.01458, 20.178368], [5.557798, 5.414657, 6.174704], [5.586356, 5.399933, 14.398119], [3.267635, 3.037035, 6.165125], [3.262319, 3.072994, 14.398119], [3.472587, 2.763909, 22.609583], [0.020034, -0.021687, -0.012454], [0.0, 0.0, 8.227497], [-0.003531, -0.02565, 16.473897], [2.887, 2.887, 8.227497], [2.869555, 2.883423, 16.471573], [-0.005944, -0.036381, 4.105565], [0.0, 0.0, 12.341245], [0.0115, 0.014787, 20.629748], [2.851857, 2.886456, 4.107887], [2.887, 2.887, 12.341245], [2.950543, 2.889119, 20.617193], [2.92203, 5.699531, 2.032564], [2.944923, 5.715518, 10.284371], [2.931116, 5.679523, 18.558048], [-0.027873, 2.667104, 2.129184], [0.084972, 2.801061, 10.284371], [0.041755, 2.728582, 18.462781], [2.836554, 0.06962, 6.166543], [2.829077, 0.058482, 14.398119], [5.687821, 2.977169, 6.172208], [5.689028, 2.972939, 14.398119], [5.851768, 3.133777, 22.538854], [1.196153, 1.679554, 24.135058], [1.265973, 1.620197, 32.35548], [1.266415, 1.618619, 40.415228], [4.025625, 1.150953, 24.933227], [4.087377, 1.204207, 33.104697], [4.087835, 1.201458, 41.167867], [4.279687, 1.340865, 0.267333], [1.656486, 4.551654, 24.159067], [1.686623, 4.569793, 32.294401], [1.688103, 4.569017, 40.356056], [4.519504, 4.134254, 24.962857], [4.508027, 4.153803, 33.043618], [4.511375, 4.149778, 41.105994], [4.623782, 4.093818, 0.447389], [0.560244, -0.000842, 26.606508], [0.55456, 0.006722, 34.714335], [0.554803, 0.010087, 42.777469], [2.460528, 3.105983, 26.612677], [2.452704, 3.118852, 34.714335], [2.448267, 3.113126, 42.774647], [1.276841, 1.612531, 28.997197], [1.265973, 1.620197, 37.073191], [1.27111, 1.610586, 45.155752], [4.089351, 1.195759, 28.239976], [4.087377, 1.204207, 36.323974], [4.083575, 1.198481, 44.415503], [1.689734, 4.563316, 29.039187], [1.686623, 4.569793, 37.13427], [1.68881, 4.57283, 45.191659], [4.51754, 4.150078, 28.291556], [4.508027, 4.153803, 36.385053], [4.50556, 4.154584, 44.426211], [5.234092, 5.515652, 22.597001], [5.231522, 5.762147, 30.666743], [5.21944, 5.767278, 38.743908], [5.224475, 5.721518, 46.811475], [3.31929, 2.662251, 30.669554], [3.321296, 2.655148, 38.743908], [3.329136, 2.711908, 46.800893], [0.006109, 0.022675, 24.590129], [0.0, 0.0, 32.699549], [0.001064, -0.00238, 40.759131], [2.871567, 2.893057, 24.573285], [2.887, 2.887, 32.699549], [2.887303, 2.885604, 40.760266], [2.950458, 2.898678, 0.01517], [0.007321, 0.006028, 28.640567], [0.0, 0.0, 36.729122], [0.003818, -0.016576, 44.790037], [2.892741, 2.87863, 28.640002], [2.887, 2.887, 36.729122], [2.886147, 2.895288, 44.792891], [2.956347, 5.538721, 26.620757], [2.934667, 5.55715, 34.714335], [2.9389, 5.556174, 42.780436], [5.703804, 2.819794, 26.596816], [5.698242, 2.773897, 34.714335], [5.698454, 2.765313, 42.777427], [2.87766, 0.240708, 22.605466], [2.839336, 0.212209, 30.664021], [2.839333, 0.21685, 38.743908], [2.839687, 0.245689, 46.773377], [0.07954, 3.000973, 30.666176], [0.075758, 3.000103, 38.743908], [0.085167, 2.936182, 46.870764]]}}, "run_times": ["r²SCAN relaxation of a strained layer in the DFT code, 4 runs (20 atoms): 48 to 126 s each on 16 vCPUs (AMD EPYC, Intel Xeon).", "r²SCAN bands and permittivity of a strained layer in the DFT code, 2 runs (20 atoms): 170 to 267 s each on 16 vCPUs (AMD EPYC, Intel Xeon).", "r²SCAN, HSE06, dielectric-dependent hybrid and spin–orbit levels of a strained layer in the DFT code, 2 runs (20 atoms): 299 to 476 s each on 16 vCPUs (AMD EPYC, Intel Xeon).", "r²SCAN relaxation of the superlattice (120 atoms): 579 s on 16 vCPUs (Intel Xeon)."]}